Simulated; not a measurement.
{"formula": "Pb5Zr3Ti2O15", "space_group": "R3m", "property": "piezoelectric response", "method": {"name": "r²SCAN, from the Berry phases and stresses of strained cells, the Born charges and the vibrations at Γ, at 0 K", "program": "dft", "known_error": "In our tests of r²SCAN on three crystals like wurtzite, d₃₃ was 2 to 20% from the measured one, and a soft crystal's coefficients, or those whose electrons' and atoms' parts largely cancel, can be much further off."}, "notes": ["The values leave out spin–orbit coupling.", "The remaining notes are on the crystal's structure and ground state.", "In a wide-gap oxide of Ti, V, Nb, Ta, Mo or W, the gap in r²SCAN is typically 0 to 15% below the measured edge of absorption, by our tests.", "With spin–orbit coupling a gap in r²SCAN is usually too narrow, so it needn't be nearer the real one than the gap without."], "structure": {"cell": {"a": 5.77, "c": 35.955}, "sites": [["Pb", "3a", 0, 0, 0], ["Pb", "3a", 0, 0, 0.1932], ["Pb", "3a", 0, 0, 0.3977], ["Pb", "3a", 0, 0, 0.5971], ["Pb", "3a", 0, 0, 0.7919], ["Zr", "3a", 0, 0, 0.2868], ["Zr", "3a", 0, 0, 0.6895], ["Zr", "3a", 0, 0, 0.8849], ["Ti", "3a", 0, 0, 0.0899], ["Ti", "3a", 0, 0, 0.487], ["O", "9b", 0.1657, 0.8343, 0.511], ["O", "9b", 0.1689, 0.8311, 0.1141], ["O", "9b", 0.1742, 0.8258, 0.9124], ["O", "9b", 0.1749, 0.8251, 0.315], ["O", "9b", 0.177, 0.823, 0.7174]], "relaxed_in": "r²SCAN", "starting_structure": "a calculated one from the Materials Project"}, "values": {"largest_longitudinal_e_C_per_m2": null, "largest_longitudinal_d_pC_per_N": null, "largest_shear_d_pC_per_N": null, "size_of_hydrostatic_d_pC_per_N": null, "largest_longitudinal_g_mV_m_per_N": null, "largest_thickness_coupling_k2_percent": null, "largest_shear_thickness_coupling_k2_percent": null, "largest_clamped_film_e31f_C_per_m2": null, "largest_harvesting_figure_GPa": null, "e_C_per_m2": null, "d_pC_per_N": null}, "ground_state": {"method": "r²SCAN", "program": "dft", "energy_above_hull_meV_per_atom": 38, "magnetic_order": "none"}, "notes_on_the_results": {"notes": ["No reliable coefficients were found. A vibration at Γ is imaginary, at 33i cm⁻¹, so in r²SCAN the crystal would distort, unless zero-point motion or heat holds it. The response to a strain is given only at a minimum. That vibration's kinetic energy is 80% Pb and 15% O. Moving the atoms along the vibration at 33i cm⁻¹ would lower the space group to Cm, or further, depending on how its components are combined.", "The remaining notes are on the crystal's structure and ground state.", "Another structure of this formula, one from the Materials Project in space group Cm, lies 7 meV per atom below the crystal."]}, "run_times": {"this_property": ["r²SCAN DFPT Γ-point phonons, permittivity and Born charges with their ground state (25 atoms, 32 k-points, further k-points of its own for the field's response): 1.7 min on 16 vCPUs (AMD EPYC).", "r²SCAN DFPT Γ-point phonons with their ground state (25 atoms, 100 k-points): 91 s on 16 vCPUs (AMD EPYC).", "Together these used 51 vCPU-minutes."]}}